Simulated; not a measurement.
{"formula": "Li4TlF7", "space_group": "F-43m", "property": "spin–orbit splittings at the band edges", "method": {"name": "r²SCAN with spin–orbit coupling", "program": "dft", "known_error": "In our tests on 11 semiconductors with no atom heavier than tellurium, r²SCAN's split-off energies were typically 5% under the measured ones (in Carrier and Wei, arXiv:cond-mat/0403409), while its gaps are usually too narrow, and its spin splittings have had only one test against measurement (Sakano et al., arXiv:1205.3005)."}, "notes": ["The bands, and so the gap, were made self-consistent with spin–orbit coupling, with no atom moved.", "The remaining notes are on the crystal's structure and ground state.", "The gap of a halide in r²SCAN is typically 25 to 35% too narrow, by our tests."], "values": {"r²SCAN_gap_without_the_coupling_eV": 4.49, "r²SCAN_gap_with_the_coupling_eV": 4.47, "valence_top_at": "Γ", "conduction_bottom_at": "Γ", "valence_spin_splitting_meV": 0, "conduction_spin_splitting_meV": 0, "conduction_spin_splitting_coefficient_α_eV_Å": "under 0.05"}, "structure": {"cell": {"a": 8.606}, "sites": [["Li", "16e", 0.3738, 0.3738, 0.3738], ["Tl", "4a", 0, 0, 0], ["F", "4c", 0.25, 0.25, 0.25], ["F", "24f", 0.2528, 0, 0]], "relaxed_in": "r²SCAN", "starting_structure": "a calculated one, made by putting other elements into a structure from the Materials Project or the Crystallography Open Database and relaxing it with the learned potential PET-OMat"}, "ground_state": {"method": "r²SCAN", "program": "dft", "energy_above_hull_meV_per_atom": 34, "magnetic_order": "none"}, "notes_on_the_results": {"notes": ["Without the coupling, neither edge is a threefold level that lies clear of the other bands, so no split-off energy is given.", "Spins at the valence edge: the band's two branches lie within 1 meV of each other. At Γ the level is fourfold, or nearly, so no one linear coefficient describes it.", "Spins at the conduction edge: the band's two branches lie within 1 meV of each other. Near Γ they have no splitting that is linear in k, or one with a coefficient under 0.05 eV Å."]}, "run_times": {"this_property": ["r²SCAN+SOC single point with band energies (12 atoms, 4×4×4 k-mesh, with a search for the band edges over many further k-points): 7 s on 16 vCPUs (AMD EPYC)."]}}